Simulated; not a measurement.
{"material": "P6/mmm TaB₂(0001) on P-31m Ta₂N(0001)", "family": "joints between two conductors", "design": {"substrate": "Ta2N", "film": "TaB2", "fit": 1}, "method": "One abrupt interface between two stoichiometric slabs in vacuum, at 0 K, with the film strained to the substrate. Indices are on the axes of each space group's standard setting. Each crystal was relaxed beforehand in r²SCAN+rVV10 in VASP. The learned potential PET-MAD ranked its faces and endings, and with D3 chose the arrangement, and but for magnetic metals and some other magnets set the film's thinning and inner displacements and each slab's far face, which DFT holds as they are. r²SCAN+rVV10 in our DFT code (PAW, 480 eV, dipole correction) relaxed up to 6 Å on each side of the interface, and the same atoms of each slab alone, for up to three pairs of endings. The values are those of the pair with the highest work of separation less the cost of its two cuts, which is the potential's less what the bare slabs gain in DFT.", "check_against_measurements": {"summary": "The works were compared with published values for 30 pairs. The 6 pairs of solid elements, whose values rest on estimated surface energies, were 0.27 J/m² off (root mean square), but the 24 of a metal on a carbide, nitride or boride, mostly measured as liquid drops and then raised by 28% (the median by which the solid metals' calculated surface energies exceed their liquids' measured surface tensions), were 1.3 J/m² too high on average, and their differences hardly beat predicting none (1.15 against 1.26 J/m²). The work functions of 41 faces, nearly all of elements, were 0.31 eV off, and 0.11 eV too low on average. Works between other compounds, and the distance, are unchecked. About a fifth of the library was added after this comparison: most of its magnets, ordered alloys and semimetals, every crystal of over 24 atoms, and those with Pr, Nd or a noble gas.", "properties": {"work of separation": {"bar": "missed, with an error in a change of 1.18 J/m², against a bar of 0.45 and 1.44 for predicting no change", "least_change_taken_as_resolved": "1.45 J/m²"}, "contact potential": {"bar": "missed, with an error in a change of 0.41 eV, against a bar of 0.30 and 0.82 for predicting no change", "least_change_taken_as_resolved": "0.45 eV"}}}, "warnings": ["Nothing tests how far the two crystals would react in time, or whether this interface could be grown. Other faces, endings or oxygen contents can give very different values."], "substrate": {"formula": "Ta2N", "space_group": "P-31m", "lattice_lengths_A": [5.279, 5.279, 4.923], "face": "(0001)", "cells_in_the_ending": 1, "outer_planes_before_relaxing": "Ta₃, N at 1.2 Å, Ta₃ at 2.4 Å", "on_the_relaxed_bare_face": "each element's outermost atom lies at a depth of 0.0 Å for Ta and 1.1 Å for N", "bare_work_function_eV": 4.92}, "film": {"formula": "TaB2", "space_group": "P6/mmm", "lattice_lengths_A": [3.082, 3.082, 3.31], "face": "(0001)", "cells_in_the_ending": 1, "outer_planes_before_relaxing": "B₂, Ta at 1.7 Å", "on_the_relaxed_bare_face": "each element's outermost atom lies at a depth of 0.0 Å for B and 1.7 Å for Ta", "note": "The lattice lengths are the unstrained crystal's, and the bare levels the strained film's.", "bare_work_function_eV": 6.36}, "fit": "3 cells of TaB₂(0001) on 1 of Ta₂N(0001), with [01-10] along [11-20], in 24.1 Å² and 63 atoms; the film is strained by −1.1% and −1.1% in the plane and +1.1% along its normal", "values": {"work_of_separation_J_per_m2": 7.39, "shortest_distance_across_A": 2.36, "contact_potential_eV": 1.44}, "standard_errors": {}, "definitions": {"work_of_separation_J_per_m2": "The energy to part the interface into two relaxed slabs, with the film still strained.", "shortest_distance_across_A": "The shortest distance between an atom of the substrate and one of the film.", "contact_potential_eV": "The film's work function less the substrate's, on the bare faces that join."}, "search": ["the learned potential PET-MAD, with D3's dispersion, relaxed 48 placings of 6 pairs of endings, and has a work of separation of 8.30 J/m² for this one", "Ta₂N ends, before relaxing and in one cell of its face, in Ta₃, N at 1.2 Å, Ta₃ at 2.4 Å", "TaB₂ ends, before relaxing and in one cell of its face, in B₂, Ta at 1.7 Å"], "other_endings": [], "bonding": "shortest distance across 2.36 Å (B–Ta, the film's atom first); contacts within 1.17 times their covalent radii and 0.7 Å of both atoms' shortest: B–Ta 74.6 per nm² at 2.36–2.42 Å", "structure": {"cell_A": [[5.279, 0.0, 0.0], [-2.64, 4.572, 0.0], [0.0, 0.0, 40.32]], "symbols": "N N Ta Ta Ta N Ta Ta Ta N N Ta Ta Ta N Ta Ta Ta N N Ta Ta Ta N Ta Ta Ta Ta B B Ta B B Ta B B Ta B B Ta B B Ta B B Ta B B Ta B B Ta B B Ta B B Ta B B Ta B B", "substrate_atoms": 27, "positions_from_the_learned_potential_A": [[2.64, 1.53, 6.97], [0.0, 3.05, 6.97], [1.8, 0.0, 7.92], [-0.9, 1.56, 7.92], [1.74, 3.02, 7.92], [0.0, 0.0, 9.15], [0.88, 4.57, 10.33], [3.52, 3.04, 10.33], [0.88, 1.53, 10.34], [2.64, 1.53, 11.57], [-0.0, 3.05, 11.57], [1.76, -0.0, 12.83], [-0.88, 1.52, 12.83], [1.76, 3.05, 12.83], [0.0, 0.0, 14.04], [0.88, 4.57, 15.25], [3.51, 3.05, 15.25], [0.88, 1.52, 15.26], [2.64, 1.52, 16.49], [-0.0, 3.05, 16.49], [-0.88, 4.57, 17.74], [4.4, 1.52, 17.74], [1.76, 3.05, 17.74], [5.28, 0.0, 18.9], [3.53, 0.0, 20.22], [-1.77, 3.06, 20.22], [0.87, 1.51, 20.22], [3.52, 0.0, 33.35], [-0.0, 3.05, 31.79], [1.76, 0.0, 31.79], [0.88, 4.57, 30.13], [-0.0, 3.05, 28.45], [1.76, 0.0, 28.45], [3.52, 0.0, 26.78], [-0.0, 3.05, 25.12], [1.76, 0.0, 25.12], [3.52, 0.0, 23.45], [-0.0, 3.05, 21.79], [1.76, 0.0, 21.81], [0.88, 1.52, 33.35], [2.64, 4.57, 31.79], [4.4, 1.53, 31.79], [0.88, 1.52, 30.13], [-0.0, 0.0, 28.45], [-0.88, 1.53, 28.45], [0.88, 1.53, 26.78], [-0.0, 0.0, 25.11], [-0.88, 1.53, 25.11], [0.88, 1.53, 23.45], [-0.0, 0.0, 21.83], [4.4, 1.52, 21.81], [3.52, 3.05, 33.35], [2.64, 1.52, 31.79], [1.76, 3.05, 31.79], [3.52, 3.05, 30.13], [2.64, 1.53, 28.45], [1.76, 3.05, 28.45], [-1.76, 3.05, 26.78], [2.64, 1.53, 25.12], [1.76, 3.05, 25.12], [3.52, 3.05, 23.45], [2.64, 1.53, 21.79], [1.76, 3.05, 21.81]], "relaxed_positions_A": [[2.64, 1.53, 6.97], [0.0, 3.05, 6.97], [1.8, 0.0, 7.92], [-0.9, 1.56, 7.92], [1.74, 3.02, 7.92], [0.0, 0.0, 9.15], [0.88, 4.57, 10.33], [3.52, 3.04, 10.33], [0.88, 1.53, 10.34], [2.64, 1.53, 11.57], [-0.0, 3.05, 11.57], [1.76, 0.0, 12.83], [-0.88, 1.52, 12.83], [1.76, 3.05, 12.83], [0.0, 0.0, 14.04], [0.88, 4.57, 15.25], [3.52, 3.05, 15.25], [0.88, 1.52, 15.25], [2.64, 1.53, 16.49], [0.0, 3.05, 16.49], [-0.88, 4.57, 17.74], [4.4, 1.53, 17.74], [1.75, 3.04, 17.75], [5.28, 0.0, 18.89], [3.54, 0.01, 20.18], [-1.76, 3.07, 20.18], [0.88, 1.52, 20.17], [3.52, 0.0, 33.36], [0.0, 3.05, 31.8], [1.76, 0.01, 31.8], [0.88, 4.58, 30.14], [0.0, 3.05, 28.46], [1.76, 0.01, 28.46], [3.52, 0.01, 26.78], [0.0, 3.06, 25.12], [1.76, 0.01, 25.12], [3.52, 0.01, 23.47], [0.01, 3.06, 21.76], [1.75, 0.01, 21.8], [0.88, 1.53, 33.36], [2.64, 4.58, 31.8], [4.4, 1.53, 31.8], [0.88, 1.53, 30.14], [0.0, 0.01, 28.46], [-0.88, 1.53, 28.46], [0.88, 1.53, 26.78], [0.0, 0.01, 25.13], [-0.88, 1.53, 25.12], [0.89, 1.54, 23.47], [0.01, 0.01, 21.84], [4.41, 1.52, 21.8], [3.52, 3.05, 33.36], [2.64, 1.53, 31.8], [1.76, 3.05, 31.8], [3.52, 3.05, 30.14], [2.64, 1.53, 28.46], [1.76, 3.05, 28.46], [-1.76, 3.05, 26.78], [2.64, 1.53, 25.12], [1.76, 3.06, 25.11], [3.53, 3.05, 23.47], [2.64, 1.53, 21.76], [1.77, 3.06, 21.8]], "largest_force_eV_per_A": 0.028}, "run_times": ["structure search with the learned potential PET-MAD and D3 (63 atoms): 146 s on 16 vCPUs (AMD EPYC).", "r²SCAN+rVV10 relaxation of a slab in our DFT code, 3 runs (27 to 63 atoms): 71 to 119 s each on 16 vCPUs (AMD EPYC, Intel Xeon).", "r²SCAN+rVV10 single point of a slab in our DFT code, 3 runs (27 to 63 atoms): 22 to 138 s each on 16 vCPUs (AMD EPYC)."]}